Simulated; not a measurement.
{"film": "amorphous In–Ge oxide (In:Ge = 5:1)", "defect": "one H in an oxygen vacancy", "series": "Single H atoms in oxygen vacancies in amorphous In–Ge oxide (In:Ge = 5:1), from site to site", "method": "Plane-wave PAW DFT in our DFT code, at the one k-point (¼, ¼, ¼) and at the film's own fixed lattice. r²SCAN found the structures, with the middle of a smooth cutoff at 330 eV in the searches and then at 540 eV. HSE06, DD-PBE0 and HISS are single points at those structures, at 510 eV. DD-PBE0 has 1/ε∞ = 0.26 of exact exchange, by the film's calculated ε∞, and HISS is a double range-separated hybrid. An even number of electrons was relaxed without spin, and then tested for a lower magnetic state in r²SCAN, but in the hybrids only at saddles with a narrow gap. \"HSE06, relaxed\" is no single point, but has each structure converged again in HSE06. At each charge DFT relaxed starting structures about the site, and for a full shell that stayed there a learned potential proposed more. The lowest form at the site was taken, which needn't be the lowest in the cell. Where hops were searched, it then settled, step by step, into any lower minimum that it reaches with its electrons kept, either over less than 0.2 eV or, if that minimum is no hop away, by a way no higher than its lowest hop. Values are for the settled form unless they say otherwise. Only forms with the H on metal were searched, and a hydroxyl beside trapped electrons may lie lower, as one did by 1.1 eV in r²SCAN in a cell of amorphous SnO₂. Further electrons count as the defect's if a metal within 4.2 Å of the H has a good share of them, so their trap may be a new bond beside it. Some starts at −1 moved metals, an O or the H by 1 to 3 Å to make room for one, and how fast such a form arises is unknown. The learned potential followed up only the first round of those starts, and only where that gave a new or lower form. A formation energy has the Fermi level at the conduction edge, counts O from ½O₂ and H from ½H₂ at rest, and has Kumagai and Oba's correction for a charge's images. A level (q/q′) is the Fermi level at which those charges tie. Levels are counted from the same method's conduction edge in the perfect cell, with its atoms at rest, so a negative one is in the gap and a positive one in the band. That edge is at Γ, from a 2×2×2 mesh. Electrons that spread over more than a quarter of the atoms are the band's, and give no value. Atoms' shares and charges, lengths and harmonic wavenumbers are r²SCAN's. A free energy adds the ideal gas and three modes for each atom that comes or goes, and no other change in the film's vibrations or edges. To see whether the glass itself had relaxed, each full shell's form was undone, with any missing O put back in the best of up to 25 holes. A form one hop away wasn't, and may include such a gain. It's the end of one of the lowest few hops, and others may end lower. A metal counts as bonded to O and to H within 2.65 and 2.45 Å for In and 2.35 and 2.1 Å for Ge. A bond to O is broken or made if it passes that by 0.15 Å on both sides. Coordinates are in Å from the O, the vacant site, the H or the middle of two H.", "film's_making": "The film is modelled by 6 cubic and periodic cells of 155 atoms, with no surface and no hydrogen of their own. They're fully oxidised (In at +3, Ge at +4), so no cation dopes them, and they have no carriers. A learned potential cooled each from a melt, at 30 K/ps from 1,900 to 700 K, at no pressure. Its cations began mixed at random, and cells so small can't show whether they would separate. 1 more of this film's cells was dropped for beginning to crystallise. r²SCAN relaxed the cells to zero pressure, though a cube keeps a shear stress, mostly of 1 to 2 GPa, and aged them: it put a vacancy (neutral, and +2) or a proton at each O, or a hydride beside each metal atom, relaxed, undid that and relaxed again, and kept forms that were over 0.04 eV lower with no O–O or metal–metal bond. A wider search can still find lower ones. A sputtered or ALD film isn't made so, and its structure may differ.", "known_errors": "A random sample of defects was repeated, across some tens of amorphous oxides of In or Sn with various other cations. At the same structures, 34 r²SCAN levels differed in VASP by 0.03 eV, and 70 formation energies by 0.05 (root mean squares; 2 and 4% of the gap). From each method's conduction edge, 136 levels lay on average 0.53 eV higher in r²SCAN than in the RPA with G₀W₀'s edge, and 0.38 higher in HSE06 (20 and 14% of G₀W₀'s gap). DD-PBE0's and HISS's differed from the RPA's by 2 and 4% of it (root mean squares), though their gaps are 19 and 23% wider. None of those was a one-electron level, or that of a hydroxyl's own search. The following tests are of the same methods in amorphous In–Ga–Zn oxides, and not in this film. At 34 sites r²SCAN's search was repeated with twice the effort and another seed. Of their 60 forms, 49 kept their energy within 0.05 eV. Seven came out lower, by up to 0.4 eV (about 30% of r²SCAN's gap), and four higher, by up to 0.75. Forms in five compositions were relaxed again in cells eight times as large, in r²SCAN at the lower cutoff and with no new search. Some bare vacancies then gave their electrons to the band, and fell by 0.4 to 1.5 eV (30% of r²SCAN's gap or more), so the small cell can hold forms that a film wouldn't. They were all three neutral ones whose filled level lay within 0.3 eV of the conduction edge, three of 13 from there to 0.7, and seven of nine at +1 within 0.6, but none of 13 deeper forms. With electrons kept at the defect, 39 levels moved by 0.05 eV (root mean square; 4% of that gap), and 81 formation energies by 0.06, but 20 others, in which more than five atoms move over 0.5 Å, by 0.18 (15%). Those tests were made before starts that rearrange the film were added at −1. With about twice the starts, that form's energy then stayed within 0.05 eV at 11 of 16 sites, fell at two, by up to 0.7 eV (about half of r²SCAN's gap), and rose at three, by up to 0.5. In cells eight times as large, 20 forms with two electrons trapped beside one H were relaxed again too. Five of the nine whose filled level lay over r²SCAN's conduction edge or within 0.3 eV of it gave them to the band, but none of 11 deeper ones. With their electrons kept, their levels moved by 0.05 eV (root mean square; 3% of r²SCAN's gap).", "lab_check": "Nothing that this method gives for defects in this film has been checked against measurements. Against six measured amorphous oxides with Sn or Mg, HSE06's gaps were on average 31% too narrow, and HISS's and DD-PBE0's 12 and 15% off (root mean squares). What follows is of the same method in oxides of In, Ga and Zn alone. We found no measured thermodynamic level or formation energy of this defect in an amorphous film, so those and their trends with composition are unchecked. In crystalline ZnO, r²SCAN makes H on an O site a shallow donor, as is observed. Five of hydrogen's harmonic wavenumbers in crystalline ZnO and In₂O₃ were 5.3% from measured ones in r²SCAN (root mean square, with the stretches' anharmonicity taken out), which just misses our bar of 5%. This defect's two were 8% low and 5% high. HSE06's gap of amorphous InGaZnO₄ is 21% under measured ones, and DD-PBE0's and HISS's are 8 to 9% over.", "cell": {"atoms": "In50 Ge10 O95", "side_Å": 12.7, "film's_density_g/cm³": 6.45}, "site": "cell 6, site 130 (In2Ge), an O that was chosen at random, apart from its cell's others, but its defect then led to a lower form of the cell, in which it needn't be a typical one", "that_O_in_the_perfect_film": {"its_metals_(and_how_many_O_each_has)": "Ge at 1.75 Å (4 O), In at 2.05 Å (5 O), In at 2.41 Å (6 O)", "Bader_charge_e": -1.29, "electron's_potential_energy_over_the_mean_at_O_eV": -0.37, "atoms_within_3.5_Å_xyz": "O 0.00 0.00 0.00; Ge -0.46 -1.33 -1.05; In 2.00 0.44 0.11; In -2.22 0.61 0.72; O -2.16 -0.67 -1.19; O -0.29 -2.66 0.04; O 1.17 2.45 -0.55; O 0.54 -0.70 2.85; O 0.19 -1.40 -2.65; O -2.03 2.13 -0.79; O -1.30 1.45 2.49; O 2.70 -0.47 -1.64; O -2.37 -1.16 1.91; In -0.59 -2.31 2.32"}, "cell's_gap_eV": {"r²SCAN": 0.99, "HSE06": 1.99, "DD-PBE0": 2.78, "HISS": 2.97, "HSE06, relaxed": 2.05}, "calculated_static_permittivity_in_the_correction": 15.0, "charges": [{"charge": "+1", "starting_structures": "30", "hydrogen_is": "H on metal", "hydrogen": [{"nearest_O_Å": 2.559, "its_metals": "In at 1.71 Å (4 O)", "Bader_charge_e": -0.34}], "from_the_chosen_site_Å": 0.99, "film's_change": {"furthest_move": "In by 1.38 Å", "move_over_0.5_Å": "7 In and 13 O", "bonds_broken": "13 In–O and 1 Ge–O", "bonds_made": "10 In–O and 1 Ge–O"}, "atoms_within_3.5_Å_xyz": "H 0.00 0.00 0.00; In 1.44 0.47 -0.80; O -1.67 1.28 1.46; Ge -0.29 0.80 2.51; O -0.07 -0.91 2.54; O -0.27 -2.50 -0.98; In -0.76 -2.33 1.25; O -1.71 -0.13 -2.20; In -2.78 0.61 -0.34; O -2.61 -1.28 0.63; O 2.76 -0.78 0.84; O 0.73 2.42 -1.61; Ge -1.01 -1.72 -2.33; O 1.32 1.50 2.38; O 2.21 -0.43 -2.54; O 2.93 1.88 -0.08", "H's_wavenumbers_cm⁻¹": [1837, 599, 539], "formation_energy_eV": {"r²SCAN": 2.19, "HSE06": 2.19, "DD-PBE0": 2.55, "HISS": 2.88, "HSE06, relaxed": 2.22}, "of_which_the_images'_correction_in_r²SCAN_eV": 0.06, "a_lower_form_one_hop_away": {"hop": "from H on metal to a hydroxyl", "barrier_in_r²SCAN_eV": 0.62, "formation_energy_eV": {"r²SCAN": 1.96, "HSE06": 1.89, "DD-PBE0": 2.29, "HISS": 2.75, "HSE06, relaxed": 1.84}}, "to_add_for_a_free_energy_eV": {"note": "Those two gases can't be in equilibrium together. In H₂, water sets a far lower potential for O, which wasn't calculated."}}, {"charge": "0", "starting_structures": "11, of which 4 gave electrons to the conduction band", "hydrogen_is": "H on metal", "hydrogen": [{"nearest_O_Å": 2.451, "its_metals": "In at 1.74 Å (4 O)", "Bader_charge_e": -0.37}], "trapped_electrons": {"of_the_highest_filled_level": "Ge with 3 O has 30% (and gains 0.61 e)"}, "from_the_chosen_site_Å": 1.16, "film's_change": {"furthest_move": "In by 1.34 Å", "move_over_0.5_Å": "7 In, 13 O and 2 Ge", "bonds_broken": "17 In–O and 1 Ge–O", "bonds_made": "14 In–O"}, "trapped_electrons'_Kohn–Sham_level_eV": {"r²SCAN": -0.22, "HSE06": -0.81, "DD-PBE0": -1.55, "HISS": -1.53, "HSE06, relaxed": -0.87}, "formation_energy_eV": {"r²SCAN": 4.23, "HSE06": 4.27, "DD-PBE0": 4.3, "HISS": 4.72, "HSE06, relaxed": 4.25}}, {"charge": "−1", "starting_structures": "88, of which 35 gave electrons to the conduction band, 3 trapped their charge elsewhere in the film and 5 went to another place or bonding", "hydrogen_is": "H on metal", "hydrogen": [{"nearest_O_Å": 2.337, "its_metals": "Ge at 1.65 Å (4 O), In at 2.01 Å (4 O)", "Bader_charge_e": -0.44}], "trapped_electrons": {"of_the_highest_filled_level": "Ge with 3 O has 17% (and gains 0.90 e)"}, "from_the_chosen_site_Å": 2.15, "film's_change": {"furthest_move": "O by 0.44 Å", "bonds_made": "1 In–O"}, "atoms_within_3.5_Å_xyz": "H 0.00 0.00 0.00; Ge -0.48 -0.40 1.52; In 1.11 -0.96 -1.38; O -2.17 -0.01 0.86; O 1.19 0.18 2.01; O 0.39 1.05 -2.17; O -0.11 -2.14 1.33; O 2.62 0.54 -0.74; O 2.34 -1.98 0.25; In 3.17 -0.12 1.22; O -1.17 -0.06 3.19; O -1.51 3.06 -0.36; O -0.01 2.46 2.40; In -3.28 -0.83 -0.78", "H's_wavenumbers_cm⁻¹": [1652, 972, 813], "trapped_electrons'_Kohn–Sham_level_eV": {"r²SCAN": -0.78, "HSE06": -1.48, "DD-PBE0": -2.24, "HISS": -2.2, "HSE06, relaxed": -1.48}, "formation_energy_eV": {"r²SCAN": 4.21, "HSE06": 3.97, "DD-PBE0": 3.66, "HISS": 4.01, "HSE06, relaxed": 3.96}, "of_which_the_images'_correction_in_r²SCAN_eV": 0.11, "to_add_for_a_free_energy_eV": {"for its H, against 0.05 bar of H₂": {"100 °C": 0.33}, "note": "Those two gases can't be in equilibrium together. In H₂, water sets a far lower potential for O, which wasn't calculated."}}], "level_(+1/−1)_from_the_conduction_edge_eV": {"r²SCAN": 1.01, "HSE06": 0.89, "DD-PBE0": 0.56, "HISS": 0.57, "HSE06, relaxed": 0.87}, "that_level_with_the_lower_forms_one_hop_away_eV": {"r²SCAN": 1.12, "HSE06": 1.04, "DD-PBE0": 0.68, "HISS": 0.63, "HSE06, relaxed": 1.06}, "stable_charge_at_the_conduction_edge,_before_any_hop": {"r²SCAN": "+1", "HSE06": "+1", "DD-PBE0": "+1", "HISS": "+1", "HSE06, relaxed": "+1"}, "those_methods_agree_on_it": true, "notes": ["Adding this defect and undoing it lowered the cell by 0.06 eV in r²SCAN, so the search began again from the lower cell, in which the chosen O may have moved, and all values are counted from that.", "At charge +1, the film doesn't go back once the defect is undone, but in r²SCAN stays 0.21 eV over where it began.", "At charge 0, in r²SCAN, the highest filled level lies over the conduction edge or within 0.6 eV of it, so in a larger cell the band may take its electrons.", "At charge −1, a start whose charge was trapped further off, and so doesn't count as this defect's, lay 0.2 eV lower in the search.", "At charge −1, a start in which the vacancy or its H went to another place or bonding lay 0.1 eV lower in the search."], "note_on_the_runs": "A run of rough relaxations has up to four, with the time of all and the steps of the longest.", "run_times": ["rough r²SCAN relaxations of a search, in our DFT code, 105 runs (155 atoms): 79 to 3,533 s each on 4 vCPUs (AMD EPYC, AMD EPYC 9755, Intel Xeon).", "relaxations with a learned potential, and not DFT, 5 runs (155 atoms): 5 to 8 s each on one shared H100.", "r²SCAN relaxation and single point, in our DFT code, 7 runs (155 atoms): 184 to 802 s each on 8 vCPUs (AMD EPYC, AMD EPYC 9755, Intel Xeon, Intel Xeon 6975P-C).", "single points in HSE06, DD-PBE0, HISS, with the search for lower states, in our DFT code, 4 runs (155 atoms): 49 to 144 s each on one H100.", "HSE06 relaxation and single point, in our DFT code, 4 runs (155 atoms): 20 to 79 s each on one H100.", "r²SCAN force constants by finite differences, in our DFT code, 3 runs (155 atoms): 227 to 296 s each on 8 vCPUs (AMD EPYC 9755, Intel Xeon 6975P-C).", "the molecule O₂ in each method, in our DFT code (2 atoms): 46 s on one H200.", "the molecule H₂ in each method, in our DFT code (2 atoms): 46 s on one H200.", "single points in r²SCAN, HSE06, DD-PBE0, HISS, with the search for lower states, in our DFT code (155 atoms): 110 s on one H100.", "single points in HSE06, with the search for lower states, in our DFT code (155 atoms): 35 s on one H100."]}